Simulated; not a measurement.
{"series": "Core levels of the products of the adsorption of the fluoromethanes on bare β-Si₃N₄(0001)", "what_changes": "the number of F", "about": "These values are gathered from the members' own records, and the series may have further members that aren't given here. A pair of members is compared in the methods that have both. The methods disagree on it if two put it in opposite orders, each by more than any stated margin, and it's otherwise too close to tell if one is within that margin. Signs are counted likewise. A percentage is null where the mean size is within the margin. Agreement between methods doesn't show that they're right.", "quantities": [{"quantity": "C 1s binding energy from the clean face's vacuum level, in eV", "methods_and_checks": ["Plane-wave PAW DFT in VASP 6.6.1, as the difference of total energies with and without a core hole, corrected on a surface for the hole's periodic images. Each functional takes the same structure, which r²SCAN+rVV10 in our DFT code relaxed, mostly from a learned potential's proposal. Each element's binding energies are tied to one measured line, so the functionals' agreement on their size shows little, and it's their changes between members that test them. The runs have a frozen core, and on our test molecules r²SCAN's 2p shifts of Al, Si, P and S were on average 6 to 7% larger than all-electron PySCF's, by up to 0.6 eV, and some metals' were off by as large a share or more. A small shift whose initial- and final-state parts nearly cancel can be off by a larger one. A member with unlike atoms of an element gives the sort that its note names. Unless the quantity names an element, that atom can be of another element from one member to the next, as the one that binds comes first. Outside metals each face has its own zero, its vacuum level, so a change of binding energy between faces includes that of their potentials, and spectra wouldn't show it as it stands. Members can differ in their site and coverage, and their own records have the known errors."], "members": [{"member": "CH4", "note": "1s of C in CH3, bonded to 3 H, and to Si of the surface; its sort is unchecked against measurements", "r²SCAN": 289.08, "HSE06": 289.08, "PBEsol": 289.17}, {"member": "CHF3", "note": "1s of C in CHF, bonded to H and F, and to N of the surface; its own record has a doubt; its sort is unchecked against measurements. Its energy was slow to settle, probably as electrons drifted into a level that the hole pulls down, so every functional's value may include some or all of that transfer.", "r²SCAN": 294.05, "HSE06": 294.63, "PBEsol": 293.85}, {"member": "CF4", "note": "1s of C in CF2, bonded to 2 F, and to N of the surface; its own record has a doubt; its sort is unchecked against measurements. Its energy was slow to settle, probably as electrons drifted into a level that the hole pulls down, so every functional's value may include some or all of that transfer. Its values, but for PBEsol's, are from a second start, which stops sooner, with less transfer of electrons, and where a transfer is real the first may be the better.", "r²SCAN": 296.36, "HSE06": 296.57, "PBEsol": 296.09}], "agreement": {"margin": 0.1, "all methods": {"on_each_member's_sign": {"agree": 3, "disagree": 0}, "on_each_pair's_order": {"agree": 3, "disagree": 0}}, "HSE06 against r²SCAN": {"on_each_member's_sign": {"agree": 3, "disagree": 0}, "on_each_pair's_order": {"agree": 3, "disagree": 0}, "mean_difference": 0.263, "mean_absolute_difference_as_percent_of_the_mean_size": 0.1, "mean_absolute_difference_in_changes_between_members_as_percent_of_their_mean_size": 8.0}, "PBEsol against r²SCAN": {"on_each_member's_sign": {"agree": 3, "disagree": 0}, "on_each_pair's_order": {"agree": 3, "disagree": 0}, "mean_difference": -0.127, "mean_absolute_difference_as_percent_of_the_mean_size": 0.1, "mean_absolute_difference_in_changes_between_members_as_percent_of_their_mean_size": 4.9}}}, {"quantity": "shift of the named atom's line from the free molecule's, in eV", "methods_and_checks": ["Plane-wave PAW DFT in VASP 6.6.1, as the difference of total energies with and without a core hole, corrected on a surface for the hole's periodic images. Each functional takes the same structure, which r²SCAN+rVV10 in our DFT code relaxed, mostly from a learned potential's proposal. Each element's binding energies are tied to one measured line, so the functionals' agreement on their size shows little, and it's their changes between members that test them. The runs have a frozen core, and on our test molecules r²SCAN's 2p shifts of Al, Si, P and S were on average 6 to 7% larger than all-electron PySCF's, by up to 0.6 eV, and some metals' were off by as large a share or more. A small shift whose initial- and final-state parts nearly cancel can be off by a larger one. A member with unlike atoms of an element gives the sort that its note names. Unless the quantity names an element, that atom can be of another element from one member to the next, as the one that binds comes first. Outside metals each face has its own zero, its vacuum level, so a change of binding energy between faces includes that of their potentials, and spectra wouldn't show it as it stands. Members can differ in their site and coverage, and their own records have the known errors."], "members": [{"member": "CH4", "note": "1s of C in CH3, bonded to 3 H, and to Si of the surface; counted from free CH4's C bonded to 4 H; its sort is unchecked against measurements", "r²SCAN": -1.76, "HSE06": -1.76, "PBEsol": -1.67}, {"member": "CHF3", "note": "1s of F, bonded to Si of the surface; counted from free CHF3's F bonded to C; its sort is unchecked against measurements", "r²SCAN": -3.19, "HSE06": -3.3, "PBEsol": -3.18}, {"member": "CF4", "note": "1s of F, bonded to Si of the surface; the mean of 1 at -4.33 and 1 at -3.76 in r²SCAN; counted from free CF4's F bonded to C; its sort is unchecked against measurements", "r²SCAN": -4.04, "HSE06": -4.2, "PBEsol": -4.01}], "agreement": {"margin": 0.1, "all methods": {"on_each_member's_sign": {"agree": 3, "disagree": 0}, "on_each_pair's_order": {"agree": 3, "disagree": 0}}, "HSE06 against r²SCAN": {"on_each_member's_sign": {"agree": 3, "disagree": 0}, "on_each_pair's_order": {"agree": 3, "disagree": 0}, "mean_difference": -0.09, "mean_absolute_difference_as_percent_of_the_mean_size": 3.0, "mean_absolute_difference_in_changes_between_members_as_percent_of_their_mean_size": 7.0}, "PBEsol against r²SCAN": {"on_each_member's_sign": {"agree": 3, "disagree": 0}, "on_each_pair's_order": {"agree": 3, "disagree": 0}, "mean_difference": 0.0433, "mean_absolute_difference_as_percent_of_the_mean_size": 1.4, "mean_absolute_difference_in_changes_between_members_as_percent_of_their_mean_size": 3.5}}}, {"quantity": "shift from the substrate's own line, of a surface atom that the species has changed, in eV", "methods_and_checks": ["Plane-wave PAW DFT in VASP 6.6.1, as the difference of total energies with and without a core hole, corrected on a surface for the hole's periodic images. Each functional takes the same structure, which r²SCAN+rVV10 in our DFT code relaxed, mostly from a learned potential's proposal. Each element's binding energies are tied to one measured line, so the functionals' agreement on their size shows little, and it's their changes between members that test them. The runs have a frozen core, and on our test molecules r²SCAN's 2p shifts of Al, Si, P and S were on average 6 to 7% larger than all-electron PySCF's, by up to 0.6 eV, and some metals' were off by as large a share or more. A small shift whose initial- and final-state parts nearly cancel can be off by a larger one. A member with unlike atoms of an element gives the sort that its note names. Unless the quantity names an element, that atom can be of another element from one member to the next, as the one that binds comes first. Outside metals each face has its own zero, its vacuum level, so a change of binding energy between faces includes that of their potentials, and spectra wouldn't show it as it stands. Members can differ in their site and coverage, and their own records have the known errors."], "members": [{"member": "CH4", "note": "2p3/2 of surface Si bonded to 3 N, and to C of the species; its sort is unchecked against measurements", "r²SCAN": -0.89, "HSE06": -0.89, "PBEsol": -0.81}, {"member": "CHF3", "note": "2p3/2 of surface Si bonded to 3 N, and to F of the species; its sort is unchecked against measurements", "r²SCAN": 0.0, "HSE06": 0.01, "PBEsol": 0.0}, {"member": "CF4", "note": "2p3/2 of surface Si bonded to 3 N, and to F of the species; the mean of 1 at -0.10 and 1 at 0.54 in r²SCAN; its sort is unchecked against measurements", "r²SCAN": 0.22, "HSE06": 0.23, "PBEsol": 0.2}], "agreement": {"margin": 0.1, "all methods": {"on_each_member's_sign": {"agree": 2, "disagree": 0, "too_close_to_tell": 1}, "on_each_pair's_order": {"agree": 3, "disagree": 0}}, "HSE06 against r²SCAN": {"on_each_member's_sign": {"agree": 2, "disagree": 0, "too_close_to_tell": 1}, "on_each_pair's_order": {"agree": 3, "disagree": 0}, "mean_difference": 0.00667, "mean_absolute_difference_as_percent_of_the_mean_size": 1.8, "mean_absolute_difference_in_changes_between_members_as_percent_of_their_mean_size": 0.9}, "PBEsol against r²SCAN": {"on_each_member's_sign": {"agree": 2, "disagree": 0, "too_close_to_tell": 1}, "on_each_pair's_order": {"agree": 3, "disagree": 0}, "mean_difference": 0.02, "mean_absolute_difference_as_percent_of_the_mean_size": 9.0, "mean_absolute_difference_in_changes_between_members_as_percent_of_their_mean_size": 9.0}}}, {"quantity": "F 1s binding energy from the clean face's vacuum level, in eV", "methods_and_checks": ["Plane-wave PAW DFT in VASP 6.6.1, as the difference of total energies with and without a core hole, corrected on a surface for the hole's periodic images. Each functional takes the same structure, which r²SCAN+rVV10 in our DFT code relaxed, mostly from a learned potential's proposal. Each element's binding energies are tied to one measured line, so the functionals' agreement on their size shows little, and it's their changes between members that test them. The runs have a frozen core, and on our test molecules r²SCAN's 2p shifts of Al, Si, P and S were on average 6 to 7% larger than all-electron PySCF's, by up to 0.6 eV, and some metals' were off by as large a share or more. A small shift whose initial- and final-state parts nearly cancel can be off by a larger one. A member with unlike atoms of an element gives the sort that its note names. Unless the quantity names an element, that atom can be of another element from one member to the next, as the one that binds comes first. Outside metals each face has its own zero, its vacuum level, so a change of binding energy between faces includes that of their potentials, and spectra wouldn't show it as it stands. Members can differ in their site and coverage, and their own records have the known errors."], "members": [{"member": "CHF3", "note": "1s of F, bonded to Si of the surface; its sort is unchecked against measurements", "r²SCAN": 691.37, "HSE06": 691.26, "PBEsol": 691.37}, {"member": "CF4", "note": "1s of F, bonded to Si of the surface; the mean of 1 at 691.06 and 1 at 691.64 in r²SCAN; its sort is unchecked against measurements", "r²SCAN": 691.35, "HSE06": 691.22, "PBEsol": 691.32}], "agreement": {"margin": 0.1, "all methods": {"on_each_member's_sign": {"agree": 2, "disagree": 0}, "on_each_pair's_order": {"agree": 0, "disagree": 0, "too_close_to_tell": 1}}, "HSE06 against r²SCAN": {"on_each_member's_sign": {"agree": 2, "disagree": 0}, "on_each_pair's_order": {"agree": 0, "disagree": 0, "too_close_to_tell": 1}, "mean_difference": -0.12, "mean_absolute_difference_as_percent_of_the_mean_size": 0.0, "mean_absolute_difference_in_changes_between_members_as_percent_of_their_mean_size": null}, "PBEsol against r²SCAN": {"on_each_member's_sign": {"agree": 2, "disagree": 0}, "on_each_pair's_order": {"agree": 0, "disagree": 0, "too_close_to_tell": 1}, "mean_difference": -0.015, "mean_absolute_difference_as_percent_of_the_mean_size": 0.0, "mean_absolute_difference_in_changes_between_members_as_percent_of_their_mean_size": null}}}]}